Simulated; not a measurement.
{"formula": "Bi2In4S9", "space_group": "P-3c1", "property": "point defect", "of": {"defect": "Er on Bi's site"}, "method": {"name": "HSE06 supercell at one k-point, with the atoms held where r²SCAN left them after a search in PBEsol, and corrected for its size, with the 4f electrons of Er held in the core, as many as Er³⁺ has", "program": "VASP 6.6.1, with our DFT code for the band gap and the permittivities, and pydefect 0.10.1 for the correction", "known_error": "This sort of defect wasn't checked systematically, but donors' levels deeper than 0.1 eV were 0.3 eV from measured ones on average, and anion vacancies' 0.5 eV; any level at which the 4f shell of Er gains or loses an electron is missing, and so is any charge that needs one."}, "notes": ["Charges from +4 to −2 were calculated, in a supercell of 90 atoms whose images lie 11.7 Å apart. There, at one mean-value k-point, away from Γ, VASP relaxed 23 defect structures with PBEsol, and then, with r²SCAN, the best at each charge that the defect held. A relaxation stops, often at its first step in the second functional, once it is predicted to gain under 4 meV more in the first or 8 meV in the second, and that gain is counted. One that runs out of steps may have up to 50 meV left. The size correction (after Kumagai and Oba) uses a static permittivity of 25 to 29 by axis.", "The 4f electrons of Er are held in the core, so any band edge, level or trapping that they would bring is left out.", "An electron that might trap itself beside it wasn't sought. Only the nearest neighbours are listed, so longer bonds may be left out.", "The remaining notes are on the crystal's structure and ground state.", "Without spin–orbit coupling, the gap in r²SCAN of a compound of Pb, Bi or Po can be far wider than the real one, as it is in PbTe and Bi₂Te₃.", "With spin–orbit coupling a gap in r²SCAN is usually too narrow, so it needn't be nearer the real one than the gap without."], "caution": "The crystal's structure or ground state is in some doubt; see the notes after the results.", "values": {"host_band_gap_eV": 1.95, "stable_charges": [0], "transition_levels": []}, "structure": {"cell": {"a": 6.765, "c": 18.208}, "sites": [["Bi", "4c", 0, 0, 0.146], ["In", "4d", "1/3", "2/3", 0.0199], ["In", "4d", "1/3", "2/3", 0.3154], ["S", "6f", 0.32, 0, 0.25], ["S", "12g", 0.0343, 0.3829, 0.919]], "relaxed_in": "r²SCAN", "starting_structure": "a calculated one from the Alexandria database"}, "ground_state": {"method": "r²SCAN", "program": "our DFT code", "energy_above_hull_meV_per_atom": 54, "magnetic_order": "none"}, "notes_on_the_results": {"notes": ["VASP then ran HSE06 on three of the defect's structures and on the perfect cell, with the atoms held. Those are the states that were stable in r²SCAN or might become so, and the hybrid hasn't tested any other charge. The valence-band top is the perfect cell's highest level, moved by r²SCAN's step from its k-point to the true top, and the gap of 2.0 eV is HSE06's by our DFT code. These values leave out spin–orbit coupling, which narrows the ground state's gap by 0.22 eV.", "The defect is neutral at every Fermi level, with no level found in the gap. No positive state was found to be stable in the gap. No negative state was found to be stable in the gap (though the crossing (0/−1) lies only 0.22 eV inside the conduction band).", "Counting from the valence-band top, the study from r²SCAN's energies, in the same gap, has no level in the gap.", "At a charge of 0, it has 6 S at 2.67 to 2.78 Å, where Bi had 6 S at 2.75 to 2.88 Å.", "The remaining notes are on the crystal's structure and ground state.", "Another structure of this formula, a measured one (COD 2107395) in space group P2_1/m, lies 48 meV per atom below the crystal.", "The ground state's band edges weren't searched for again with spin–orbit coupling, so its gap with that may be too wide."]}, "run_times": {"this_property": ["Our DFT code, r²SCAN single point (30 atoms, 36 k-points): 20 s on 4 vCPUs (AMD EPYC).", "Our DFT code, HSE06 single point with band energies (30 atoms, 36 k-points, bands at 2 k-points): 3.6 min on 32 vCPUs (AMD EPYC).", "Our DFT code, r²SCAN single point with band energies (30 atoms, 36 k-points, bands at 4 k-points): 18 s on 16 vCPUs (AMD EPYC).", "Our DFT code, r²SCAN DFPT Γ-point phonons, permittivity and Born charges with their ground state (30 atoms, 36 k-points, further k-points of its own for the field's response): 2.3 min on 16 vCPUs (AMD EPYC).", "pydefect, finite-size charge corrections, 30 runs: 2 to 4 s each on 4 vCPUs (AMD EPYC), summing to 78 s.", "Its runs, timed or not, include those on the perfect crystal, and the semilocal search for the defect's structures."]}}